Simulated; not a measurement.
{"stack_from_the_bottom_up": "Ni2Al3(11-20) | about 3 O atoms per nm² | Ni2Al3(11-20)", "subject": "The electrical resistance and the adhesion of a join that holds foreign atoms, such as an etch, a precursor or the air leaves, as at the floor of a via in a chip's wiring.", "series": ["Conductors on both sides of about 3 O atoms per nm² (what changes is the conductor)", "O between two crystals of Ni2Al3(11-20) (what changes is its amount)"], "method": {"structure": "Plane-wave PAW r²SCAN in our DFT code, at 0 K, with a smooth cutoff centred on 540 eV and no spin–orbit coupling. The slab has 102 atoms and 68 Å², with vacuum beyond it and a dipole correction. Its crystals share one plane lattice, at which each bulk was relaxed along the normal. Each lead's outer planes keep that bulk's spacing, and the upper ones move as one block. The rest was relaxed with 12 k-points in the plane and 0.2 eV of Gaussian smearing, without spin.", "search": "The learned potentials PET-MAD-XS and PET-MAD proposed forms, in 720 relaxations and short anneals. Those varied each crystal's translation and twin, the foreign atoms' places, those of a compound's unlike atoms, and the number of each lead's atoms at its face (by whole formula units), which come from or go to its bulk. 4 of 4 independent searches ended within 0.01 J/m² of PET-MAD's lowest. r²SCAN relaxed 12 forms, and the lowest that kept both leads' crystals whole is given. The faces, their orientation and the repeat were chosen, and the foreign atoms were kept at the join and from forming a gas's molecules, so their loss wasn't tried.", "resistance": "Landauer transmission at zero bias between two semi-infinite perfect crystals, from plane-wave PAW DFT in our DFT code, in r²SCAN, PBEsol and LAK (the meta-GGA of Lebeda, Aschebrock and Kümmel), all on one structure. The junction's potential comes from a slab of 202 atoms, with about 15 Å or more of each crystal, k-points that span 38 Å or more, a Gaussian smearing of 0.1 eV and no search for lower electronic states. Each crystal's potential comes from a bulk run of its own. The plane waves fade out smoothly around 540 eV in r²SCAN, 510 eV in PBEsol and 570 eV in LAK. The conductance per area, G, is averaged over the electrons' energies at 300 K, with the atoms at rest, and is summed over 74 inequivalent k-points in r²SCAN, on a fixed mesh of 12×12. With G₁ and G₂ the perfect crystals' ballistic conductances, the specific resistance is 1/G − (1/G₁ + 1/G₂)/2, a formula that takes the arriving electrons' directions to be randomised. 1 fΩ m² is 10⁻¹⁵ Ω m².", "adhesion": "The work of separation is the least that was found for a cut at the join, with the foreign atoms free to take any place on either face, so a fast crack may need more. The leads' atoms only relax after each such move, though that can rebuild a face. None comes from or goes to the bulk on parting, so the faces keep any vacancies of the join. The potentials relaxed 691 partings, and r²SCAN their best 5. Those came from two independent searches, whose works agreed within 0.01 J/m². They tried other places for the foreign atoms only in cuts that ran among them or within about a plane of the nearest, though then from any depth, and only relaxed the other cuts. Each half keeps the stack's plane lattice, and was shaken and relaxed by r²SCAN, with no other search for reconstructions. The energies are single points with 26 k-points and 0.15 eV of smearing, extrapolated to none, each with a search for lower electronic states, which tries other magnetic orders in r²SCAN only. PBEsol and RPBE use r²SCAN's structures, scaled evenly to their own mean volume of the two leads."}, "checks_and_errors": {"resistance": "This method missed its lab check. On sharp joins of 27 pairs of elemental metals, the main method differed from the resistances measured in cold, mostly sputtered multilayers by a factor of 1.8 on average, with 16 too high, and several off by over threefold. A magnet counted by a quarter of the sum of its two spins' resistances. Without the 4 pairs that mix most in those samples the mean factor was 1.6. Where two pairs' measurements differ by over 75%, it ordered them rightly 83% of the time. Through a layer of h-BN it was many orders of magnitude under the one measurement, whose transferred sheet may not have been in clean contact. We found no usable measurement for a conducting liner, a residue or a compound's join. As a second code, SIESTA with TBtrans repeated 88 of our smaller junctions in PBEsol, on the same structures and by the same formula. Of those, 53 had a liner or residue, and 81 were drawn at random. It gave no result on 2 more. It hadn't finished 2 more. Our DFT code's whole resistance differed from SIESTA's by a median 1.9%, and by at most 17%.", "adhesion": "Works of adhesion missed our lab check, on 12 similar pairs, nearly all with Cu. Clean cells at 0 K differed from the measurements, most of which were made hot, by 99% of their size on average (10 too high).", "our_tests_of_these_stacks": "In 12 stacks, longer leads with refined k-points moved the resistance by under 4%, but by 9% through graphene. In eight, denser k-points moved the work by under 1%. The structure is far less sure. Nearly tied forms have differed twofold in resistance. In ten such joins a repeat of 1.6 to 2 times the area, with nearly the same amount, changed the resistance by a median 11% and by up to 33%. It changed the work by a median 11% and by up to 43%, except that the weakest join's doubled. Those changes include any misses of the searches. In 12 drawn at random, a search of twice the effort from another seed ended over 0.01 J/m² lower twice and higher twice, by up to 0.09 J/m² (about 4% of a typical work). ", "limits": "A join with foreign atoms is in the lowest form that was found with the conductors' faces free to rearrange, and not as a process would leave it. Leads of one conductor are aligned or twinned, so their clean join has no ordinary grain boundary and little or no resistance, whereas two conductors' has its own. The repeat is too small for wide islands. Semilocal functionals can make an oxide or a halide conduct too well."}, "layers_in_r²SCAN": {"lower Ni2Al3": {"crystal": "D513", "surface_cells": 2, "principal_strains_in_the_plane_percent": [0.0, 0.0], "strain_along_the_normal_percent": 0.0}, "O": {"atoms": {"O": 2}, "atoms_per_nm2": 3.0, "range_of_their_heights_A": 0.0}, "upper Ni2Al3": {"crystal": "D513", "surface_cells": 2, "principal_strains_in_the_plane_percent": [0.0, 0.0], "strain_along_the_normal_percent": 0.0, "least_angle_between_its_closest_rows_and_those_of_the_crystal_below_deg": 0}, "the_conductor's_atoms_at_the_join_beyond_two_perfect_faces": 0}, "resistance": {"by_method": {"r²SCAN": {"specific_resistance_fOhm_m2": 0.841, "conductance_per_fOhm_m2": 0.3828, "perfect_crystal's_ballistic_conductance_per_fOhm_m2": 0.565, "percent_of_channels_reflected": 32.2, "change_in_the_resistance_on_every_other_k_point_percent": -0.7}, "PBEsol": {"specific_resistance_fOhm_m2": 0.782, "conductance_per_fOhm_m2": 0.4048, "perfect_crystal's_ballistic_conductance_per_fOhm_m2": 0.592, "percent_of_channels_reflected": 31.7, "change_in_the_resistance_on_every_other_k_point_percent": -0.5}, "LAK": {"specific_resistance_fOhm_m2": 0.878, "conductance_per_fOhm_m2": 0.3707, "perfect_crystal's_ballistic_conductance_per_fOhm_m2": 0.55, "percent_of_channels_reflected": 32.6, "change_in_the_resistance_on_every_other_k_point_percent": -1.9}}, "range_across_methods_as_percent_of_their_mean": 11.5, "what_it_adds_to_a_via_of_10_by_10_nm_in_r²SCAN_ohm": 8.41}, "adhesion": {"the weakest cut": {"work_of_separation_J_m2": {"r²SCAN": 3.32, "PBEsol": 3.41, "RPBE": 2.63}, "O_atoms_on_each_half": {"lower": 0, "upper": 2}, "outer_layers_of_each_relaxed_half_ending_at_its_face": {"lower": "6 Al + 4 Ni / 6 Al + 4 Ni / 6 Al + 4 Ni", "upper": "6 Al + 4 Ni / 6 Al + 4 Ni / 2 O"}, "work_functions_of_the_parted_faces_in_r²SCAN_eV": {"lower half": 4.82, "upper half": 5.12}}}, "other_low_forms": [{"r²SCAN_energy_over_the_given_form_J_m2": 0.105, "r²SCAN_specific_resistance_fOhm_m2": 0.866}, {"r²SCAN_energy_over_the_given_form_J_m2": 0.106, "r²SCAN_specific_resistance_fOhm_m2": 1.11}], "with_copper_for_comparison": {"Cu(111) | about 3 O atoms per nm² | Cu(111)": {"specific_resistance_fOhm_m2": {"r²SCAN": 0.345, "PBEsol": 0.337, "LAK": 0.352}, "work_of_separation_J_m2": {"r²SCAN": 2.54, "PBEsol": 2.65, "RPBE": 1.66}}}, "bonds_and_charges_in_r²SCAN": {"O": {"its_atoms": {"O": {"atoms": 2}}, "their_neighbours": {"O-Al": {"shortest_A": 1.9, "within_2.24_A": {"for_each_atom": 4.0, "mean_A": 1.91}}, "O-Ni": {"shortest_A": 3.19}}, "the_leads'_atoms_that_it_touches_beyond_that_range": {"Al": {"atoms": 8}}}, "the leads' deeper relaxed planes": {"lower Ni2Al3": {"Ni": {"atoms": 8}, "Al": {"atoms": 12}}, "upper Ni2Al3": {"Al": {"atoms": 12}, "Ni": {"atoms": 8}}}}, "notes": ["From the bottom up, the repeat's layers of atoms around the O are 6 Al + 4 Ni / 6 Al + 4 Ni / 2 O / 6 Al + 4 Ni / 6 Al + 4 Ni, with 2.0, 1.0, 1.0 and 2.0 Å between their mean heights. The plane there that the fewest bonds between the leads' atoms cross has 97% as many as in the lower crystal, counting a bond as fading from 2.5 to 2.79 Å."], "structure": {"about": "The relaxed slab. Its first 20 atoms and its next 20 are perfect crystal, which the lower and the upper lead continue.", "cell_A": [[8.4748, 0.0, 0.0], [2.8852, 7.9685, 0.0], [0.0, 0.0, 32.0]], "atoms_A": [["Ni", 2.302, 0.746, 8.503], ["Ni", 7.982, 4.73, 8.503], ["Ni", 9.058, 7.223, 8.503], ["Ni", 3.378, 3.239, 8.503], ["Al", 6.59, 6.714, 8.503], ["Al", 9.385, 2.729, 8.503], ["Al", 4.769, 1.255, 8.503], ["Al", 1.975, 5.239, 8.503], ["Al", 0.0, 0.0, 8.503], ["Al", 5.68, 3.984, 8.503], ["Ni", 10.822, 6.722, 6.5], ["Ni", 5.142, 2.738, 6.5], ["Ni", 6.218, 5.231, 6.5], ["Ni", 0.538, 1.246, 6.5], ["Al", 3.75, 4.721, 6.5], ["Al", 6.545, 0.737, 6.5], ["Al", 4.815, 7.231, 6.5], ["Al", 7.609, 3.247, 6.5], ["Al", 8.52, 5.976, 6.5], ["Al", 2.84, 1.992, 6.5], ["Al", 3.901, 4.688, 22.519], ["Al", 6.695, 0.704, 22.519], ["Al", 7.606, 3.433, 22.519], ["Al", 4.811, 7.418, 22.519], ["Al", 8.67, 5.943, 22.519], ["Al", 2.99, 1.959, 22.519], ["Ni", 6.202, 5.434, 22.519], ["Ni", 0.522, 1.45, 22.519], ["Ni", 1.599, 3.943, 22.519], ["Ni", 7.279, 7.927, 22.519], ["Al", 1.061, 2.696, 24.522], ["Al", 6.741, 6.681, 24.522], ["Al", 4.766, 1.441, 24.522], ["Al", 1.971, 5.425, 24.522], ["Al", 5.83, 3.951, 24.522], ["Al", 3.035, 7.936, 24.522], ["Ni", 3.362, 3.442, 24.522], ["Ni", 9.042, 7.426, 24.522], ["Ni", 7.234, 1.951, 24.522], ["Ni", 4.439, 5.935, 24.522], ["Ni", 10.911, 6.766, 14.604], ["Ni", 5.231, 2.782, 14.604], ["Ni", 6.15, 5.261, 14.483], ["Ni", 0.469, 1.277, 14.483], ["Al", 3.75, 4.697, 14.42], ["Al", 6.545, 0.712, 14.42], ["Al", 4.91, 7.357, 14.512], ["Al", 7.705, 3.373, 14.512], ["Al", 8.544, 5.928, 14.603], ["Al", 2.864, 1.944, 14.603], ["Ni", 7.963, 4.761, 12.498], ["Ni", 2.283, 0.776, 12.498], ["Ni", 3.383, 3.221, 12.534], ["Ni", 9.063, 7.205, 12.534], ["Al", 9.365, 2.733, 12.486], ["Al", 6.57, 6.717, 12.486], ["Al", 1.973, 5.242, 12.5], ["Al", 4.767, 1.258, 12.5], ["Al", 5.689, 3.97, 12.497], ["Al", 2.894, 7.954, 12.497], ["Ni", 5.142, 2.726, 10.501], ["Ni", 10.822, 6.71, 10.501], ["Ni", 0.541, 1.257, 10.494], ["Ni", 6.22, 5.242, 10.494], ["Al", 6.556, 0.737, 10.508], ["Al", 3.762, 4.721, 10.508], ["Al", 7.601, 3.252, 10.496], ["Al", 4.806, 7.236, 10.496], ["Al", 2.841, 1.998, 10.498], ["Al", 8.52, 5.982, 10.498], ["Al", 1.037, 2.744, 16.42], ["Al", 6.717, 6.728, 16.42], ["Al", 4.671, 1.315, 16.511], ["Al", 10.351, 5.299, 16.511], ["Al", 5.831, 3.976, 16.602], ["Al", 3.036, 7.96, 16.602], ["Ni", 3.432, 3.411, 16.539], ["Ni", 9.111, 7.395, 16.539], ["Ni", 7.145, 1.906, 16.419], ["Ni", 4.35, 5.89, 16.419], ["Al", 6.687, 0.718, 18.525], ["Al", 3.892, 4.702, 18.525], ["Al", 4.813, 7.415, 18.522], ["Al", 7.608, 3.43, 18.522], ["Al", 3.01, 1.955, 18.536], ["Al", 8.69, 5.939, 18.536], ["Ni", 8.992, 1.467, 18.488], ["Ni", 6.198, 5.452, 18.488], ["Ni", 7.298, 7.896, 18.524], ["Ni", 1.618, 3.912, 18.524], ["Al", 6.74, 6.675, 20.525], ["Al", 1.06, 2.69, 20.525], ["Al", 1.98, 5.421, 20.526], ["Al", 4.774, 1.436, 20.526], ["Al", 3.024, 7.935, 20.514], ["Al", 5.819, 3.951, 20.514], ["Ni", 9.04, 7.415, 20.528], ["Ni", 3.36, 3.431, 20.528], ["Ni", 4.439, 5.946, 20.521], ["Ni", 7.234, 1.962, 20.521], ["O", 9.028, 4.336, 15.511], ["O", 3.348, 0.352, 15.511]]}, "run_times": ["r²SCAN relaxation of a bulk crystal, in our DFT code (5 atoms): 72 s on 16 vCPUs (Intel Xeon).", "r²SCAN relaxation of the bulk crystals on their common plane lattice, in our DFT code (5 atoms): 45 s on 16 vCPUs (Intel Xeon).", "search for the stack's forms with the learned potentials PET-MAD-XS and PET-MAD, 4 runs (102 atoms): 973 to 1,572 s each on 16 vCPUs (AMD EPYC, Intel Xeon).", "r²SCAN relaxation of the stack, in our DFT code, 12 runs (102 atoms): 144 to 624 s each on 16 vCPUs (AMD EPYC, AMD EPYC 9755, Intel Xeon).", "r²SCAN single point, in our DFT code, 5 runs (50 to 102 atoms): 310 to 2,371 s each on 16 vCPUs (AMD EPYC, Intel Xeon).", "search for the weakest cut with the learned potentials PET-MAD-XS and PET-MAD, 2 runs (102 atoms): 237 to 302 s each on 16 vCPUs (AMD EPYC).", "r²SCAN relaxation of one of the parted halves, in our DFT code, 10 runs (50 to 52 atoms): 44 to 243 s each on 16 vCPUs (Intel Xeon).", "PBEsol relaxation of a bulk crystal, in our DFT code (5 atoms): 24 s on 16 vCPUs (AMD EPYC 9R45).", "PBEsol single point, in our DFT code, 3 runs (50 to 102 atoms): 207 to 349 s each on 16 vCPUs (AMD EPYC, Intel Xeon).", "RPBE relaxation of a bulk crystal, in our DFT code (5 atoms): 27 s on 16 vCPUs (AMD EPYC 9755).", "RPBE single point, in our DFT code, 3 runs (50 to 102 atoms): 276 to 408 s each on 16 vCPUs (AMD EPYC, AMD EPYC 9755, Intel Xeon).", "r²SCAN transmission in our DFT code, 3 runs (202 atoms): 74 to 92 s each on one H100.", "PBEsol transmission in our DFT code (202 atoms): 90 s on one H100.", "LAK transmission in our DFT code (202 atoms): 114 s on one H100."]}